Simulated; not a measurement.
{"formula": "Al2O3", "space_group": "R-3c", "property": "sound speeds, the Debye temperature, and rough estimates of the thermal conductivity", "method": {"name": "Christoffel's equation for sound, starting from the crystal as relaxed in revPBE", "program": "dft", "run_in": "revPBE", "by_quantity": ["Debye temperature, longitudinal speed of sound, transverse speed of sound: revPBE, from the elastic constants"], "in_general": "The elastic constants, from strained cells in the ground state's own method, give the speeds and the Debye temperature. Cahill's model gives the conductivity of a glass, and Slack's formula a rough one for the crystal, with no scattering calculated and the anharmonicity guessed from Poisson's ratio. In our test on 51 measured crystals, with r²SCAN's elastic constants, Slack's was typically off by a factor of 2.6, either way. The ground state's own program gives the stresses. Our own scripts fit the elastic constants to them, and apply the published formulas."}, "values": {"longitudinal_sound_speed_of_a_polycrystal_in_km/s": 10.36, "shear_sound_speed_of_a_polycrystal_in_km/s": 6.07, "Debye_mean_of_the_sound_speeds_in_km/s": 6.71, "highest_sound_speed_in_any_direction_in_km/s": 10.78, "lowest_sound_speed_in_any_direction_in_km/s": 5.42, "acoustic_impedance_of_a_polycrystal_in_MRayl": 39.4, "Debye_temperature_from_the_elastic_constants_in_K": 964, "least_lattice_thermal_conductivity_at_300_K_by_Cahill's_model_in_W/(m_K)": 1.75, "lattice_thermal_conductivity_at_300_K_by_Slack's_formula_in_W/(m_K)": 42.0}, "structure": {"cell": {"a": 4.834, "c": 13.201}, "sites": [["Al", "12c", 0, 0, 0.1479], ["O", "18e", 0.3062, 0, 0.25]], "relaxed_in": "revPBE", "starting_structure": "a measured one from the Crystallography Open Database"}, "notes_on_the_results": {"notes": ["Sound, from the elastic constants by the DFT code's revPBE: in a polycrystal 10.36 km/s lengthwise and 6.07 in shear, from a bulk modulus of 221 GPa, a shear modulus of 140 GPa and a density of 3.80 g/cm³. Its acoustic impedance is 39.4 MRayl.", "The three waves' speeds in km/s are 10.67, 6.43 and 5.42 along a; 10.75, 5.72 and 5.72 along c. Over all directions they range from 5.42 to 10.78.", "Debye temperature: 964 K, from a mean speed of 6.71 km/s, which is over the single crystal's directions and weights the slowest waves most.", "Cahill's model gives 1.75 W/(m K) at 300 K for the conductivity that its lattice would have as a glass, which is roughly the least that it could have.", "Slack's formula gives 42 W/(m K) at 300 K, for 10 atoms in the primitive cell and a Grüneisen parameter of 1.45, which is only guessed from Poisson's ratio, 0.24. No scattering of phonons was calculated."]}, "run_times": {"this_calculation": ["revPBE relaxation in a fixed cell for the elastic constants, 4 runs (10 atoms, 6×6×6 k-mesh, 5 steps): 43 to 44 s each on 4 vCPUs (Intel Xeon), summing to 2.9 min."]}}